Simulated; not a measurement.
{"formula": "Cu2Ga2Se3S", "space_group": "C2", "property": "band gap", "method": {"name": "HSE06, without phonons or spin–orbit coupling, but for the values that name the coupling", "program": "dft", "known_error": "In our tests on 80 compounds of Cu or Ag, HSE06 missed the measured gap by 0.35 eV on average, and was usually too narrow."}, "values": {"band_gap_eV": 1.54, "gap_type": "direct", "valence_top_at": "Γ", "conduction_bottom_at": "Γ", "least_direct_gap_eV": 1.54, "band_gap_with_spin_orbit_eV": 1.53}, "measured": ["Measured on CuGaS0.5Se1.5 (alloy, I-42d): band gap 1.87 eV (experimental value quoted from Samanta).", "Measured on CuGaS0.5Se1.5 (alloy, I-42d): optical gap 1.67 eV (absorption)."], "structure": {"cell": {"a": 12.236, "b": 5.542, "c": 5.526, "beta": 116.52}, "sites": [["Cu", "4c", 0.1178, 0, 0.8518], ["Ga", "4c", 0.1232, 0.4804, 0.3787], ["Se", "2a", 0, 0.7396, 0], ["Se", "4c", 0.2502, 0.735, 0.7567], ["S", "2b", 0, 0.241, 0.5]], "relaxed_in": "r²SCAN", "starting_structure": "a calculated one from the Open Quantum Materials Database"}, "ground_state": {"method": "r²SCAN", "program": "dft", "energy_above_hull_meV_per_atom": 4, "band_gap_eV": 0.73, "magnetic_order": "none"}, "notes_on_the_results": {"notes": ["The gap with spin–orbit coupling is HSE06's, less the 0.01 eV that the coupling takes from the gap in r²SCAN on this structure."]}, "run_times": {"this_property": ["HSE06 single point (8 atoms, 5×5×5 k-mesh): 52 s on 16 vCPUs (AMD EPYC).", "r²SCAN+SOC single point with band energies (8 atoms, 96 k-points, with a search for the band edges): 72 s on 16 vCPUs (AMD EPYC).", "Together these used 33 vCPU-minutes.", "Of these, the runs added for a study of the band edges with spin–orbit coupling used 19 vCPU-minutes."]}}